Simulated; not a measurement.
{"formula": "TbPt2Si", "space_group": "Pnma", "property": "orbital make-up of the electronic states", "method": {"name": "r²SCAN, with Löwdin's projections of the states", "program": "our DFT code", "known_error": "In our tests on 61 crystals, our DFT code and VASP agreed within 0.05 eV on a centre and 1 point on a share nine times in ten, but another choice of orbitals often changes a share by 10 to 60% of itself, and typically moves a centre by 0.1 eV, or by 0.3 for an early metal's d and 0.7 for a metal's p."}, "notes": ["Our DFT code projects the states on free atoms' orbitals, made orthogonal by Löwdin's method, and our own script averages over energy, so counts and shares are approximate.", "A shell's centre is the mean energy of the middle 80% of its filled states, over all its element's atoms, and its marks are the means around their 10% and 90% points. Its count includes its share of the bonds, so a formally empty shell has one too.", "Energies are from the Fermi level, and states are counted down to −12 eV, or −17 for Tb 5d and Si 3p. A shell may have gaps between its marks, so its centre is a mean and needn't be a level. Weight in a distant band can pull a mark far out, and the centre too.", "Densities of states are of both spins, and are converged to about 5%, except beside narrow peaks and in dips. Those at the Fermi level are averaged over about 0.1 eV, so beside a steep edge they take in its tail.", "The rest of the states lies in shells that aren't named, such as most elements' outer s, or in no orbital, as between the atoms. Most metals' empty p shells aren't projected on, so their neighbours' counts and shares take in part of that weight.", "The d shell of Tb is wide enough to take in part of the neighbours' states, so its weight in the filled states and at the Fermi level can be too high.", "These states are calculated without spin–orbit coupling, which would split Pt 5d.", "The remaining notes are on the crystal's structure and ground state.", "Tb is calculated as trivalent, with its 4f electrons held in the core, so their moment and levels are left out. Its PAW file is pslibrary's, regenerated with an added f projector that was set by agreement with VASP.", "The ground state's values with spin–orbit coupling are our DFT code's without it, plus the changes that VASP finds in r²SCAN, since our DFT code can't add it with our PAW files that hold 4f electrons in the core."], "values": {"filled_shells": {"Tb 5d": {"electrons_per_atom": 2.2, "centre_eV": -3.34, "lower_mark_eV": -7.5, "upper_mark_eV": -0.6}, "Pt 5d": {"electrons_per_atom": 9.0, "centre_eV": -3.93, "lower_mark_eV": -6.0, "upper_mark_eV": -2.0}, "Si 3p": {"electrons_per_atom": 2.9, "centre_eV": -4.42, "lower_mark_eV": -7.1, "upper_mark_eV": -1.0}}, "states_at_the_fermi_level_per_eV_per_atom": 0.36, "mean_states_per_eV_per_atom_in_ranges_from_the_fermi_level": {"−1.5 to 0 eV": 0.39, "−0.3 to 0 eV": 0.31, "0 to 0.3 eV": 0.41, "0 to 1.5 eV": 0.36}, "shares_at_the_fermi_level_percent": {"Tb 5d": 33, "Pt 5d": 22, "Si 3p": 19, "the rest": 26}, "states_at_the_fermi_level_per_eV_per_atom_of_its_element": {"Tb 5d": 0.48, "Pt 5d": 0.16, "Si 3p": 0.27}}, "structure": {"cell": {"a": 7.32, "b": 6.916, "c": 5.531}, "sites": [["Tb", "4c", 0.0266, 0.25, 0.138], ["Pt", "8d", 0.1802, 0.051, 0.5907], ["Si", "4c", 0.378, 0.25, 0.862]], "relaxed_in": "r²SCAN", "starting_structure": "a calculated one from the Materials Project"}, "ground_state": {"method": "r²SCAN", "program": "our DFT code", "energy_above_hull_meV_per_atom": 0, "magnetic_order_without_4f_moments": "none"}, "notes_on_the_results": {"notes": ["Within 1.5 eV of the Fermi level the density of states, per eV and atom and averaged over about 0.1 eV, is highest (0.53) at the lower end of that range. Within 1.5 eV of the Fermi level it is lowest (0.28) at +0.85 eV."]}, "run_times": {"this_property": ["Our DFT code, r²SCAN single point with density of states (16 atoms, 175 k-points, 1,080-point k-mesh for the density of states): 54 s on 16 vCPUs (AMD EPYC)."]}}